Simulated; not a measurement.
{"formula": "LaNi12B6", "space_group": "Cmc2_1", "property": "relaxed structure and ground state", "method": {"name": "rev-vdW-DF2", "program": "VASP 6.6.1", "in_general": "The crystal is relaxed with density functional theory in VASP, a plane-wave PAW code, using rev-vdW-DF2, a nonlocal van der Waals functional, with spin. DFT starts from a learned potential's guess (PET-MAD or PET-OMat) where that lies near the starting structure, and from the starting structure too where the guess goes far. A few collinear magnetic orders are tried wherever a moment survives, and the relaxation keeps the starting symmetry unless such an order lowers it. All this is at 0 K, for perfectly ordered crystals, without zero-point energy, spin–orbit coupling or a Hubbard U. VASP gives the energies, forces and stresses, and our own optimiser moves the atoms and the cell, with the stress corrected for the finite cutoff."}, "structure": {"cell": {"a": 9.571, "b": 7.378, "c": 11.039}, "sites": [["La", "4a", 0, 0.1676, -0.0004], ["Ni", "4a", 0, 0.2219, 0.4001], ["Ni", "4a", 0, 0.4313, 0.5837], ["Ni", "8b", 0.1331, 0.0125, 0.244], ["Ni", "8b", 0.1326, 0.3281, 0.7647], ["Ni", "8b", 0.1321, 0.3415, 0.2249], ["Ni", "8b", 0.1819, 0.1885, 0.5627], ["Ni", "8b", 0.1906, 0.4657, 0.4327], ["B", "4a", 0, 0.1647, 0.6669], ["B", "4a", 0, 0.4853, 0.3385], ["B", "8b", 0.2059, 0.1919, 0.3781], ["B", "8b", 0.2135, 0.4634, 0.6139]], "relaxed_in": "rev-vdW-DF2", "starting_structure": "a measured one from the Crystallography Open Database", "before_relaxation": {"space_group": "Cmc2_1", "cell": {"a": 9.598, "b": 7.414, "c": 11.075}, "sites": [["La", "4a", 0, 0.1672, 0], ["Ni", "4a", 0, 0.2219, 0.3993], ["Ni", "4a", 0, 0.4324, 0.5837], ["Ni", "8b", 0.1322, 0.0126, 0.2455], ["Ni", "8b", 0.1316, 0.3267, 0.7647], ["Ni", "8b", 0.133, 0.3425, 0.225], ["Ni", "8b", 0.182, 0.1872, 0.5621], ["Ni", "8b", 0.1919, 0.4661, 0.4317], ["B", "4a", 0, 0.167, 0.667], ["B", "4a", 0, 0.486, 0.34], ["B", "8b", 0.205, 0.197, 0.376], ["B", "8b", 0.216, 0.457, 0.614]]}}, "values": {"volume_Å3_per_atom": 10.26, "density_g_per_cm3": 7.74, "formation_energy_eV_per_atom": -0.406, "band_gap_eV": 0.0, "magnetic_order": "none"}, "measured": ["Measured at an unlisted temperature: a = 9.598 Å, b = 7.414 Å and c = 11.075 Å (Izvestiya Akademii Nauk SSSR, Neorganicheskie Materialy 26, 2220, 1990; COD 1511616). The relaxed volume is 1.1% smaller. In the measured cell, the relaxed fractional coordinates put every atom within 0.06 Å of its measured place."], "notes_on_the_results": {"notes": ["Relaxed LaNi₁₂B₆: space group Cmc2_1, 38 atoms in the primitive cell, 10.26 Å³ per atom, 7.74 g/cm³", "Neighbours: La has 6 B at 3.07 to 3.29 Å and 18 Ni at 3.07 to 3.37 Å [5 more B at 3.57 to 3.67 Å]. Ni1 has 3 B (2 at 2.00 and 1 at 2.06 Å), 9 Ni at 2.47 to 2.64 Å and 1 La at 3.08 Å. Ni2 has 3 B (2 at 2.08 and 1 at 2.17 Å), 9 Ni at 2.48 to 2.62 Å and 1 La at 3.10 Å [1 more B at 2.74 Å]. Ni3 has 3 B (1 at 2.01, 1 at 2.06 and 1 at 2.10 Å), 8 Ni at 2.44 to 2.70 Å and 2 La at 3.20 and 3.37 Å. Ni4 has 4 B at 1.99 to 2.09 Å, 8 Ni at 2.46 to 2.61 Å and 1 La at 3.12 Å. Ni5 has 3 B (1 at 2.04, 1 at 2.07 and 1 at 2.14 Å), 9 Ni at 2.44 to 2.62 Å and 1 La at 3.07 Å. Ni6 and Ni7 have 4 B at 2.01 to 2.13 Å, 7 Ni at 2.46 to 2.70 Å and 2 La at 3.21 to 3.35 Å [more Ni from 3.32 Å]. B1, B2, B3 and B4 have 7 Ni at 1.99 to 2.17 Å and 1 La at 3.07 to 3.29 Å.", "Formation energy: −0.406 eV per atom, from double hcp La (space group P6_3/mmc), ferromagnetic fcc Ni (space group Fm-3m) and α-rhombohedral B (space group R-3m).", "Magnetism: no moments. No lower state came from starting with parallel or opposed spins.", "Band gap (rev-vdW-DF2): none, so it is a metal. The density of states at the Fermi level, averaged over about 0.1 eV, is 0.45 per eV per atom."]}, "run_times": {"this_calculation": ["The learned potential PET-OMat, first guess at the structure, which DFT may not use (38 atoms): 15 s on 4 vCPUs (AMD EPYC).", "VASP, rev-vdW-DF2 single point, 13 runs: from 5.4 min (38 atoms, 16 k-points, spin-polarised, light settings) to 2.5 h (76 atoms, 36 k-points, spin-polarised, light settings) on 32 vCPUs, summing to 7.3 h.", "The learned potential PET-OMat, finite-difference Hessian to precondition DFT's relaxation (38 atoms): 21 s on 4 vCPUs (AMD EPYC).", "VASP, rev-vdW-DF2 relaxation (38 atoms, 48 k-points, 10 steps): 54 min on 32 vCPUs (AMD EPYC).", "VASP, rev-vdW-DF2 single point with band energies (38 atoms, 144 k-points, bands at 70 k-points): 51 min on 32 vCPUs (AMD EPYC).", "Together these used 291 vCPU-hours."]}}